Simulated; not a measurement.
{"formula": "Y8PtAg2", "space_group": "C2/m", "property": "plasma frequency and Fermi velocity", "method": {"name": "r²SCAN", "program": "The DFT code and BoltzTraP2 26.3.1", "known_error": "In our tests on 28 metals, its plasma frequencies missed the measured ones by 13% in the median and were mostly too high, most of all in the magnets Fe and FeSn, at 1.7 and 2.6 times the measured."}, "notes": ["BoltzTraP2 interpolated the bands from 1944 irreducible k-points. The sums over the Fermi surface are at 300 K, without spin–orbit coupling. The plasma frequency is Drude's, unscreened. All electrons are taken to have one mean free path λ, which isn't calculated. Correlations that make electrons heavier are left out.", "These are the figures of the magnetic order that is given, and can change much with that order."], "structure": {"cell": {"a": 17.7, "b": 5.223, "c": 6.837, "beta": 106.82}, "sites": [["Y", "4i", 0.0891, 0, 0.4352], ["Y", "4i", 0.1623, 0, 0.9738], ["Y", "4i", 0.2977, 0, 0.6792], ["Y", "4i", 0.4707, 0, 0.2113], ["Pt", "2a", 0, 0, 0], ["Ag", "4i", 0.3161, 0, 0.2759]], "relaxed_in": "r²SCAN", "starting_structure": "a calculated one from the Alexandria database"}, "values": {"plasma_frequency_eV": 1.51, "rms_fermi_velocity_1e5_m_per_s": 1.93, "resistivity_times_mean_free_path_1e-16_ohm_m2": 44.1, "lowest_plasma_frequency_eV": 1.24, "highest_plasma_frequency_eV": 1.71, "resistivity_times_mean_free_path_along_best_axis_1e-16_ohm_m2": 32.1, "resistivity_times_mean_free_path_along_worst_axis_1e-16_ohm_m2": 69.3}, "ground_state": {"method": "r²SCAN", "program": "dft", "energy_above_hull_meV_per_atom": 54, "magnetic_order": "antiferromagnetic"}, "notes_on_the_results": {"notes": ["The plasma frequency is 1.71 eV along b, 1.55 at 31° from the normal to the ab plane and 1.24 at 13° from [10−1], with a root mean square of 1.51. On their own k-mesh, these sums have 0.65 states per eV and atom at the Fermi level.", "The resistivity times λ is 32.1 × 10⁻¹⁶ Ω m² along b, 44.8 at 29° from [101] and 69.3 at 20° from [10−1], with a harmonic mean of 44.1.", "The remaining notes are on the crystal's structure and ground state.", "Each spin is spread over several atoms or lies between them. The spin density's absolute value adds up to 1.49 μB per formula unit, and the moments within atomic spheres, without their signs, to 0.43. The state that counts as parallel spins has a net moment of 1.04 μB per formula unit, though part of that state's own spin density is opposed, so that its absolute value adds up to 1.57. DFT often gives a metal weak moments that the real one lacks, so this one's may not be real."]}, "run_times": {"this_property": ["r²SCAN single point with band energies, 13 runs (22 atoms, 160 k-points, spin-polarised): from 2.0 min (bands at 39 k-points) to 9.3 min (bands at 486 k-points) on 16 vCPUs (Intel Xeon), summing to 54 min.", "BoltzTraP2, band interpolation and Boltzmann transport, 5 runs (22 atoms, 28 bands): from 5 s (274 irreducible k-points) to 44 s (1,944 irreducible k-points) on 4 vCPUs, summing to 74 s.", "Together these used 14 vCPU-hours."]}}